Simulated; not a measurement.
{"formula": "Ba2Pt3InGa4", "space_group": "P-4m2", "property": "plasma frequency and Fermi velocity", "method": {"name": "r²SCAN", "program": "The DFT code and BoltzTraP2 26.3.1", "known_error": "In our tests on 28 metals, its plasma frequencies missed the measured ones by 13% in the median and were mostly too high, most of all in the magnets Fe and FeSn, at 1.7 and 2.6 times the measured."}, "notes": ["BoltzTraP2 interpolated the bands from 594 irreducible k-points. The sums over the Fermi surface are at 300 K, without spin–orbit coupling. The plasma frequency is Drude's, unscreened. All electrons are taken to have one mean free path λ, which isn't calculated. Correlations that make electrons heavier are left out."], "structure": {"cell": {"a": 4.501, "c": 10.846}, "sites": [["Ba", "2g", 0, 0.5, 0.2571], ["Pt", "1a", 0, 0, 0], ["Pt", "2g", 0, 0.5, 0.6173], ["In", "1b", 0.5, 0.5, 0], ["Ga", "1c", 0.5, 0.5, 0.5], ["Ga", "1d", 0, 0, 0.5], ["Ga", "2g", 0, 0.5, 0.8592]], "relaxed_in": "r²SCAN", "starting_structure": "a calculated one from the Alexandria database"}, "values": {"plasma_frequency_eV": 4.07, "rms_fermi_velocity_1e5_m_per_s": 4.93, "resistivity_times_mean_free_path_1e-16_ohm_m2": 15.2, "lowest_plasma_frequency_eV": 2.58, "highest_plasma_frequency_eV": 4.63, "resistivity_times_mean_free_path_along_best_axis_1e-16_ohm_m2": 11.9, "resistivity_times_mean_free_path_along_worst_axis_1e-16_ohm_m2": 33.2}, "ground_state": {"method": "r²SCAN", "program": "dft", "energy_above_hull_meV_per_atom": 62, "magnetic_order": "none"}, "notes_on_the_results": {"notes": ["The plasma frequency is 4.63 eV in the ab plane and 2.58 along c, with a root mean square of 4.07. On their own k-mesh, these sums have 0.57 states per eV and atom at the Fermi level.", "The resistivity times λ is 11.9 × 10⁻¹⁶ Ω m² in the ab plane and 33.2 along c, with a harmonic mean of 15.2."]}, "run_times": {"this_property": ["r²SCAN single point with band energies (10 atoms, 196 k-points, bands at 42 k-points): 49 s on 4 vCPUs (Intel Xeon).", "r²SCAN single point with band energies, 6 runs (10 atoms, 196 k-points): from 16 s (bands at 105 k-points) to 38 s (bands at 320 k-points) on 16 vCPUs (AMD EPYC), summing to 2.8 min.", "BoltzTraP2, band interpolation and Boltzmann transport, 4 runs (10 atoms, 8 bands): from 3 s (42 irreducible k-points) to 6 s (594 irreducible k-points) on 4 vCPUs (AMD EPYC), summing to 17 s.", "Together these used 49 vCPU-minutes."]}}